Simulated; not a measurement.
{"formula": "Mg3Cd", "space_group": "P6_3/mmc", "property": "relaxed structure and ground state", "method": {"name": "r²SCAN+D4", "program": "dft", "in_general": "The crystal is relaxed with density functional theory in a plane-wave PAW code, using r²SCAN+D4, with spin. That is r²SCAN, a meta-GGA functional, with the D4 correction for dispersion forces. DFT starts from a learned potential's guess (PET-MAD or PET-OMat) where that lies near the starting structure, and from the starting structure too where the guess goes far. A few collinear magnetic orders are tried wherever a moment survives, and the relaxation keeps the starting symmetry unless such an order lowers it. All this is at 0 K, for perfectly ordered crystals, without zero-point energy, spin–orbit coupling or a Hubbard U. D4 adds an attraction between pairs of atoms, whose strength goes by their elements, their numbers of neighbours and their estimated charges, and a term for triples. For many elements the pairs' strength can change abruptly with the number of neighbours, which put steps of up to 40 meV per atom in the energies of their measured crystals as we scaled the cells. Such steps turned up with Be, Na, Mg, K, Ca, Cr, Mn, Fe, Co, Ni, Rb, Sr, Tc, Ru, Pd, In, Sn, Cs, Ba, Eu, Re, Os, Tl and Pb, though seldom with some of them. Smaller ones, of up to about 7 meV per atom, also turned up with some of the other elements, most often Mo and W."}, "notes": ["The dispersion term of r²SCAN+D4 can change abruptly with an atom's number of neighbours. As we scaled measured crystals' cells, this put steps of up to 29 meV per atom in the energies of some with Mg. We didn't check this crystal or its elements' references for such a step. One could make its cell and energy wrong."], "structure": {"cell": {"a": 6.277, "c": 4.967}, "sites": [["Mg", "6h", 0.8315, 0.663, 0.25], ["Cd", "2c", "1/3", "2/3", 0.25]], "relaxed_in": "r²SCAN+D4", "starting_structure": "a calculated one from the Materials Project", "before_relaxation": {"space_group": "P6_3/mmc", "cell": {"a": 6.3, "c": 4.947}, "sites": [["Mg", "6h", 0.8325, 0.665, 0.25], ["Cd", "2c", "1/3", "2/3", 0.25]]}}, "values": {"volume_Å3_per_atom": 21.18, "density_g_per_cm3": 3.63, "formation_energy_eV_per_atom": -0.071, "band_gap_eV": 0.0, "magnetic_order": "none"}, "notes_on_the_results": {"notes": ["Relaxed Mg₃Cd: space group P6_3/mmc, 8 atoms in the primitive cell, 21.18 Å³ per atom, 3.63 g/cm³", "Neighbours: Mg has 4 Cd (2 at 3.06 and 2 at 3.14 Å) and 8 Mg (4 at 3.09, 2 at 3.10 and 2 at 3.17 Å) [anticuboctahedron]. Cd has 12 Mg (6 at 3.06 and 6 at 3.14 Å) [anticuboctahedron].", "Formation energy: −0.071 eV per atom, from hcp Mg (space group P6_3/mmc) and hcp Cd (space group P6_3/mmc).", "Magnetism: no moments survive from a start with parallel spins.", "Band gap (r²SCAN+D4): none, so it is a metal. The density of states at the Fermi level, averaged over about 0.1 eV, is 0.28 per eV per atom."]}, "run_times": {"this_calculation": ["r²SCAN+D4 single point, 4 runs (8 atoms): from 7 s (80 k-points, spin-polarised) to 11 s (252 k-points, spin-polarised, light settings) on 4 vCPUs (AMD EPYC), summing to 33 s.", "r²SCAN+D4 relaxation (8 atoms, 288 k-points, 5 steps): 11 s on 4 vCPUs (AMD EPYC).", "r²SCAN+D4 single point with band energies (8 atoms, 392 k-points, bands at 136 k-points): 14 s on 4 vCPUs (AMD EPYC).", "Together these used 3.9 vCPU-minutes."]}}